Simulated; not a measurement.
{"formula": "C13H17Cl2NO", "space_group": "P2_1", "property": "band gap", "method": {"name": "HSE06, without phonons or spin–orbit coupling, but for the values that name the coupling", "program": "dft", "known_error": "In our tests on crystals of molecules or rare-gas atoms, HSE06's gap was 2 to 4.6 eV narrower than our G₀W₀'s and 3.8 narrower than one measured band gap, though 0.3 above one edge of absorption."}, "notes": ["Coordinates of k are in the reciprocal axes of the conventional cell."], "structure": {"cell": {"a": 8.24, "b": 6.99, "c": 11.342, "beta": 102.97}, "sites": [["C", "2a", 0.0209, 0, 0.3001], ["C", "2a", 0.0898, 0.1641, 0.7415], ["C", "2a", 0.0787, 0.5981, 0.3254], ["C", "2a", 0.1192, 0.3629, 0.6907], ["C", "2a", 0.1897, 0.9179, 0.3623], ["C", "2a", 0.2208, 0.5856, 0.0955], ["C", "2a", 0.224, 0.7237, 0.3061], ["C", "2a", 0.2444, 0.7397, 0.1765], ["C", "2a", 0.2567, 0.5988, 0.9819], ["C", "2a", 0.303, 0.9098, 0.136], ["C", "2a", 0.314, 0.7696, 0.944], ["C", "2a", 0.3357, 0.9259, 0.0216], ["C", "2a", 0.4616, 0.2276, 0.6287], ["H", "2a", 0.0029, 0.1371, 0.3418], ["H", "2a", 0.0187, 0.0289, 0.2048], ["H", "2a", 0.0927, 0.1758, 0.8382], ["H", "2a", 0.1247, 0.3485, 0.5958], ["H", "2a", 0.1818, 0.0588, 0.7279], ["H", "2a", 0.2396, 0.4204, 0.7381], ["H", "2a", 0.1916, 0.8908, 0.4578], ["H", "2a", 0.2402, 0.4737, 0.9243], ["H", "2a", 0.2902, 0.019, 0.36], ["H", "2a", 0.3281, 0.032, 0.196], ["H", "2a", 0.3424, 0.7781, 0.8551], ["H", "2a", 0.381, 0.0609, 0.9946], ["H", "2a", 0.3634, 0.1726, 0.5561], ["H", "2a", 0.3745, 0.6542, 0.4751], ["H", "2a", 0.3893, 0.4933, 0.3675], ["H", "2a", 0.4378, 0.1861, 0.7155], ["H", "2a", 0.4687, 0.3826, 0.6225], ["O", "2a", 0.1018, 0.4767, 0.4038], ["N", "2a", 0.3802, 0.6389, 0.3842], ["Cl", "2a", 0.1441, 0.3676, 0.1324], ["Cl", "2a", 0.447, 0.7516, 0.6538]], "relaxed_in": "r²SCAN+rVV10", "starting_structure": "a measured one from the Crystallography Open Database"}, "values": {"band_gap_eV": 5.09, "gap_type": "indirect, but nearly direct", "valence_top_at": "Γ", "conduction_bottom_at": "zone-boundary point k = (0.5, 0, 0)", "least_direct_gap_eV": 5.11, "least_direct_gap_at": "zone-boundary point k = (0.5, 0, 0)", "band_gap_with_spin_orbit_eV": 5.08}, "ground_state": {"method": "r²SCAN+rVV10", "program": "dft", "energy_above_hull_meV_per_atom": 164, "band_gap_eV": 4.15, "magnetic_order": "none"}, "notes_on_the_results": {"notes": ["The gap with spin–orbit coupling is HSE06's, less the 0.01 eV that the coupling takes from the gap in r²SCAN on this structure."]}, "run_times": {"this_property": ["HSE06 single point with band energies (68 atoms, 12 k-points, bands at 8 k-points): 95 s on 16 vCPUs (Intel Xeon).", "r²SCAN single point, 2 runs (68 atoms): 7 s (18 k-points) and 16 s (60 k-points) on 16 vCPUs (AMD EPYC).", "r²SCAN single point with band energies, 2 runs (68 atoms, 18 k-points): 19 s (bands at 45 k-points) and 21 s (bands at 41 k-points) on 16 vCPUs (AMD EPYC).", "r²SCAN+SOC single point with band energies (68 atoms, 18 k-points, with a search for the band edges over many further k-points): 1.8 min on 16 vCPUs (AMD EPYC).", "Together these used 70 vCPU-minutes.", "Of these, the runs added for a study of the band edges with spin–orbit coupling (methods run: r²SCAN, r²SCAN+SOC) used 45 vCPU-minutes.", "A calculation may also rest on runs that weren't added for it."]}}